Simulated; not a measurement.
{"formula": "CsCeZnS3", "space_group": "Cmcm", "property": "magnetic ground state among collinear orders", "method": {"name": "r²SCAN+rVV10", "program": "dft", "known_error": "On compounds of Ce, Yb and the actinides in our tests, it told rightly whether a magnet has a net moment or is an antiferromagnet in 29 of 41, and gave moments to 30 of 43 that have no magnetic order."}, "notes": ["The moments are spins alone, and a site's is that within a sphere whose radius is about 0.4 of its atom's shortest bond.", "r²SCAN leaves the 4f electron of trivalent Ce at the Fermi level, which can make an insulator a metal. A partly filled 4f shell has several states in r²SCAN, and a calculation can end in one that is up to 0.1 eV per atom above the lowest.", "The moment on Ce is the spin alone, without the orbital moment, which opposes the spin and is usually larger."], "caution": "Some of these results are doubtful; see the notes after them.", "values": {"magnetic_order": "antiferromagnetic", "kind_of_order_is_decided_in_this_method": true, "net_moment_μB_per_formula_unit": 0.0, "site_moments_μB": {"Ce": [0.99, -0.99]}, "list_of_orders": [{"order": "the ground state's order (spins opposed in all of the Ce–Ce pairs at 4.13 Å, all at 5.48 Å and half at 7.86 Å)", "energy_meV_per_magnetic_atom": -1.2}, {"order": "spins opposed in all of the Ce–Ce pairs at 4.13 Å, half at 5.48 Å and half at 7.86 Å", "energy_meV_per_magnetic_atom": -1.0}, {"order": "spins opposed in all of the Ce–Ce pairs at 4.13 Å, none at 5.48 Å and half at 7.86 Å", "energy_meV_per_magnetic_atom": -0.7}, {"order": "spins opposed in none of the Ce–Ce pairs at 4.13 Å, all at 5.48 Å and all at 7.86 Å", "energy_meV_per_magnetic_atom": -0.5}, {"order": "parallel spins", "energy_meV_per_magnetic_atom": 0}]}, "structure": {"cell": {"a": 4.134, "b": 15.169, "c": 10.957}, "sites": [["Cs", "4c", 0, 0.2614, 0.25], ["Ce", "4a", 0, 0, 0], ["Zn", "4c", 0, 0.5411, 0.25], ["S", "4c", 0, 0.9503, 0.25], ["S", "8f", 0, 0.3813, 0.5694]], "relaxed_in": "r²SCAN+rVV10", "starting_structure": "a calculated one from the Alexandria database"}, "ground_state": {"method": "r²SCAN+rVV10", "program": "dft", "energy_above_hull_meV_per_atom": 0}, "notes_on_the_results": {"notes": ["By their coarse meshes of k-points, the list's energies can be several meV off.", "Spins are opposed in all of the Ce–Ce pairs at 4.13 Å and in all at 5.48 Å. The spins form alternating (112) layers, 3.2 Å apart. The pairs that S bridges at over 140° are Ce–S–Ce at 5.48 Å (149°), all opposed.", "This is the lowest state found from ten collinear starts. The list's distances and energies, per Ce, are from rougher runs with fewer k-points, on the structure relaxed from parallel spins. With the full k-points, and relaxed only where that promised a gain, this state lies 1.1 meV per Ce below parallel spins. The list leaves out further states, from −0.5 up.", "Beside the open 4f shell of trivalent Ce, the gap in r²SCAN+rVV10 usually opens at the 4f levels, and one of this size was typically a third of HSE06's in our tests."]}}